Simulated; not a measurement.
{"formula": "Cs2AcPu2O7", "space_group": "I4/mmm", "property": "relaxed structure and formation energy", "method": {"name": "r²SCAN+U (U = 1 eV on Pu)", "program": "dft", "known_error": "On 18 oxides and halides of Np and Pu in our tests, each left out of the fit of its elements' energies, it missed measured formation enthalpies by 0.04 eV per atom on average, but, partly against estimated enthalpies, it put some halides 0.05 to 0.27 too low."}, "notes": ["A learned potential took the relaxation's first steps, and DFT finished it. No distortion of lower symmetry was looked for, except any that an order of spins or orbitals brings, so the crystal may be unstable against one.", "The values with spin–orbit coupling rest on a further run, with no atom moved and the spins started along c. All the others leave it out.", "The hull is built from a list of measured and predicted phases of these elements, in the same method. Most of those were relaxed by a learned potential and then loosely by DFT, which in a few left the potential's cell as it was.", "The energies of the metals with a U, and of O₂, F₂ and Cl₂, each have a shift that is fitted to measured formation enthalpies.", "The density takes Pu's mass number as 244.", "A label such as O1 counts that element's sites, in the structure's order.", "The formation energy is relative to bcc Cs, fcc Ac, Pu's fitted energy and O₂'s fitted energy.", "Our list of phases has no other structure of this formula, so none was compared.", "The moments on plutonium are the spins alone, without the orbital moment, which opposes the spin and is usually as large or larger. The real moments on plutonium, and their order, may be quite different, or they may vanish.", "Actinium and plutonium have no stable isotopes, so this crystal is radioactive.", "The formation energy isn't corrected for spin–orbit coupling.", "In our tests on NpO₂ and PuO₂, the gap in r²SCAN+U was 0.9 to 1.4 eV too narrow (against the measured gaps in McCleskey et al., J. Appl. Phys. 113, 013515, 2013).", "r²SCAN+U can choose the wrong magnetic order, or give one to a crystal that really has none."], "caution": "Some of these results are doubtful; see the notes after them.", "structure": {"cell": {"a": 4.396, "c": 23.642}, "sites": [["Cs", "4e", 0, 0, 0.1933], ["Ac", "2a", 0, 0, 0], ["Pu", "4e", 0, 0, 0.4089], ["O", "2b", 0, 0, 0.5], ["O", "4e", 0, 0, 0.3236], ["O", "8g", 0, 0.5, 0.0732]], "relaxed_in": "r²SCAN+U (U = 1 eV on Pu)", "before_relaxation": {"source": "a calculated one from the Alexandria database", "space_group": "I4/mmm", "cell": {"a": 4.401, "c": 23.838}, "sites": [["Cs", "4e", 0, 0, 0.1925], ["Ac", "2a", 0, 0, 0], ["Pu", "4e", 0, 0, 0.4105], ["O", "2b", 0, 0, 0.5], ["O", "4e", 0, 0, 0.3262], ["O", "8g", 0, 0.5, 0.0728]]}}, "values": {"formation_energy_eV_per_atom": -2.972, "energy_above_hull_meV_per_atom": 39, "band_gap_eV": 0.69, "gap_is_direct": false, "least_direct_gap_eV": 0.75, "density_g_per_cm3": 7.95, "volume_Å3_per_atom": 19.03, "magnetic_order": "ferromagnetic", "kind_of_order_is_decided_in_this_method": false, "net_moment_μB_per_formula_unit": 7.0, "band_gap_with_spin_orbit_eV": 0.64, "dimensions_of_bonding": 3, "is_polar": false, "nearest_neighbours_Å": {"Pu–O": 2.02, "Ac–O": 2.8, "Cs–O": 3.08}, "neighbours": {"Cs": "9 O (1 at 3.08, 4 at 3.13 and 4 at 3.59 Å)", "Ac": "12 O (8 at 2.80 and 4 at 3.11 Å) [distorted AcO₁₂ cuboctahedron]", "Pu": "6 O (1 at 2.02, 1 at 2.15 and 4 at 2.24 Å) [PuO₆ octahedron, uneven bonds, angles 79 to 101°]", "O1": "2 Pu at 2.15 Å (180° apart) and 4 Ac at 3.11 Å", "O2": "1 Pu at 2.02 Å and 5 Cs (1 at 3.08 and 4 at 3.13 Å)", "O3": "2 Pu at 2.24 Å (158° apart), 2 Ac at 2.80 Å and 2 Cs at 3.59 Å"}, "shortest_distances_of_other_pairs_Å": {"Ac–Pu": 3.78, "Cs–Pu": 3.94}, "lowest_mixture_of_other_formulas": [{"formula": "Ac2Pu2O7", "space_group": "Fd-3m", "share_of_atoms": 0.458, "formation_energy_eV_per_atom": -3.653, "structure_is_from": "Alexandria"}, {"formula": "Cs5PuO6", "space_group": "C2/m", "share_of_atoms": 0.333, "formation_energy_eV_per_atom": -2.038, "structure_is_from": "Alexandria"}, {"formula": "PuO2", "space_group": "Fm-3m", "share_of_atoms": 0.125, "formation_energy_eV_per_atom": -3.613, "structure_is_from": "the Materials Project"}, {"formula": "Cs2PuO3", "space_group": "Cmc2_1", "share_of_atoms": 0.083, "formation_energy_eV_per_atom": -2.47, "structure_is_by_analogy": true}], "energy_above_that_mixture_meV_per_atom": 39}, "notes_on_the_results": {"notes": ["Through its 12 O, Ac shares faces with 4 Ac and 8 Pu, and corners with 4 Ac. Through its 6 O, Pu shares faces with 4 Ac, and corners with 5 Pu (Pu–O–Pu 158 to 180°). That count leaves out Cs.", "The magnetic order is undecided, since the lowest states are too close to rank with confidence.", "An order of the f orbitals strains the crystal by up to 0.2% and shifts atoms by up to 0.05 Å, which is averaged out in the structure that is given.", "Occupations of the f shells' natural orbitals, out of 1 for each spin, with U = 1 eV on Pu: Pu, majority 0.99 × 3, 0.76, 0.20, 0.16, 0.14 and minority 0.19, 0.13, 0.12, 0.07, 0.06, 0.04, 0.01. These 5f orbitals are found without spin–orbit coupling, which would mix them, so the real states are combinations of them.", "The electrons with a U may settle in several states, and this is the lowest that a search found in this cell. The orbitals with a U have less symmetry than the starting structure, and the atoms were free to follow.", "The band gap is indirect, from a point near k = (0.31, 0.04, 0.03) to a point near k = (0.5, 0.27, 0.42). Both edges of the gap belong to the majority spin. The least direct gap within one spin lies at a point near k = (0.47, 0.36, 0.14). Here k is in the reciprocal axes of the conventional cell.", "Spin–orbit coupling changes the gap by at most a third, and on average narrows the direct gaps by under a third of the least one, so the bands are taken not to be inverted by it."]}, "run_times": {"relaxation_and_ground_state": ["The learned potential PET-OMat, first guess at the structure, which DFT may not use (12 atoms): 6 s on 4 vCPUs (Intel Xeon).", "r²SCAN+U single point, 15 runs (12 atoms, spin-polarised): from 36 s (49 k-points) to 2.0 min (60 k-points, light settings) on 4 vCPUs (Intel Xeon), summing to 19 min.", "r²SCAN+U single point, 11 runs (spin-polarised): from 13 s (24 atoms, 30 k-points, light settings) to 58 s (24 atoms, 36 k-points, light settings) on 16 vCPUs, summing to 6.2 min.", "r²SCAN+U search for the lowest filling of the orbitals, 3 runs (12 atoms, spin-polarised, light settings): from 33 s (20 k-points) to 8.4 min (25 k-points) on 4 vCPUs (Intel Xeon), summing to 12 min.", "r²SCAN+U relaxation, 5 runs (spin-polarised): from 96 s (12 atoms, 80 k-points, 5 steps) to 3.2 min (12 atoms, 100 k-points, 8 steps) on 16 vCPUs (Intel Xeon), summing to 12 min.", "r²SCAN+U single point with band energies, 2 runs (12 atoms, 200 k-points, spin-polarised): 20 s (bands at 45 k-points) and 32 s (bands at 182 k-points) on 16 vCPUs (AMD EPYC).", "r²SCAN+U single point with band energies (12 atoms, 60 k-points, bands at 17 k-points, spin-polarised): 2.0 min on 4 vCPUs (Intel Xeon).", "r²SCAN+U+SOC single point with band energies, 2 runs (12 atoms, 60 k-points): 3.8 min (bands at 17 k-points) and 12 min (with a search for the band edges over many further k-points) on 16 vCPUs (Intel Xeon).", "Together these used 11 vCPU-hours."]}}